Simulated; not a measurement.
{"formula": "CrNi14Si", "space_group": "P4/mmm", "property": "plasma frequency and Fermi velocity", "method": {"name": "r²SCAN", "program": "The DFT code and BoltzTraP2 26.3.1", "known_error": "In our tests on 28 metals, its plasma frequencies missed the measured ones by 13% in the median and were mostly too high, most of all in the magnets Fe and FeSn, at 1.7 and 2.6 times the measured."}, "notes": ["BoltzTraP2 interpolated the bands from 1960 irreducible k-points. The sums over the Fermi surface are at 300 K, without spin–orbit coupling. The plasma frequency is Drude's, unscreened. All electrons are taken to have one mean free path λ, which isn't calculated. Correlations that make electrons heavier are left out.", "These are the figures of the magnetic order that is given, and can change much with that order.", "The remaining notes are on the crystal's structure and ground state.", "r²SCAN puts the magnetic metals Cr, Fe and Co too low in energy beside many of their compounds, so one that has been made can seem unstable, most of all where that element is among its competing phases.", "r²SCAN can give a metal moments that are too large, or that the real one lacks, and can choose the wrong order."], "structure": {"cell": {"a": 4.939, "c": 6.98}, "sites": [["Cr", "1a", 0, 0, 0], ["Ni", "1b", 0, 0, 0.5], ["Ni", "1d", 0.5, 0.5, 0.5], ["Ni", "2e", 0, 0.5, 0.5], ["Ni", "2f", 0, 0.5, 0], ["Ni", "8r", 0.252, 0.252, 0.2512], ["Si", "1c", 0.5, 0.5, 0]], "relaxed_in": "r²SCAN", "starting_structure": "a calculated one from the Alexandria database"}, "values": {"plasma_frequency_eV": 3.6, "rms_fermi_velocity_1e5_m_per_s": 2.14, "resistivity_times_mean_free_path_1e-16_ohm_m2": 11.0, "lowest_plasma_frequency_eV": 3.0, "highest_plasma_frequency_eV": 3.86, "resistivity_times_mean_free_path_along_best_axis_1e-16_ohm_m2": 9.9, "resistivity_times_mean_free_path_along_worst_axis_1e-16_ohm_m2": 14.3, "spin_polarisation_of_current_percent": 19}, "ground_state": {"method": "r²SCAN", "program": "dft", "energy_above_hull_meV_per_atom": 32, "magnetic_order": "ferrimagnetic"}, "notes_on_the_results": {"notes": ["The plasma frequency is 3.86 eV in the ab plane and 3.00 along c, with a root mean square of 3.60.", "The resistivity times λ is 9.90 × 10⁻¹⁶ Ω m² in the ab plane and 14.3 along c, with a harmonic mean of 11.0.", "The mean plasma frequency is 2.78 eV for the majority spin and 2.29 eV for the minority spin, which add in squares. In these sums the two spins have 0.15 and 1.00 states per eV and atom, with root-mean-square velocities of 4.59 and 1.46 × 10⁵ m/s. With one relaxation time, the current's spin polarisation is 19%, in favour of the majority spin."]}, "run_times": {"this_property": ["r²SCAN single point with band energies, 23 runs (16 atoms, 1,280 k-points, spin-polarised): from 41 s (bands at 160 k-points) to 2.2 min (bands at 245 k-points) on 16 vCPUs, summing to 26 min.", "BoltzTraP2, band interpolation and Boltzmann transport, 5 runs (16 atoms, 26 bands): from 7 s (60 irreducible k-points) to 38 s (1,960 irreducible k-points) on 4 vCPUs (AMD EPYC), summing to 71 s.", "Together these used 7.0 vCPU-hours."]}}